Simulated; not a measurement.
{"series": "Rh(cyclo[C(CH2)CHCHCHCH])(chd)* → Rh(chd)* + cyclo[C(CH2)CHCHCHCH]* (chd is 1,3-cyclohexadiene, C6H8), on the clean faces of conductors", "what_changes": "the face", "about": "These values are gathered from the members' own records, and the series may have further members that aren't given here. A pair of members is compared in the methods that have both. The methods disagree on it if two put it in opposite orders, each by more than any stated margin, and it's otherwise too close to tell if one is within that margin. Signs are counted likewise. A percentage is null where the mean size is within the margin. Agreement between methods doesn't show that they're right.", "quantities": [{"quantity": "the reaction's energy, in eV", "methods_and_checks": ["Plane-wave PAW DFT. rev-vdW-DF2 made the structures and vibrations, from starts that learned potentials proposed, and r²SCAN+rVV10, optB88-vdW and RPBE are single points on those structures. optB88-vdW is close kin to rev-vdW-DF2, so their agreement shows little, and RPBE has no dispersion, so it binds large fragments too weakly. A star marks what is adsorbed. Each fragment is alone in its cell on a clean face, where a film that grows is crowded and rough. Energies are electronic, with no zero-point energy unless they say so. Against 9 binding energies of H, O and small molecules on Ru, Rh and Ir, derived from measurements, the mean absolute error was 0.33 eV (29% of the mean size) in rev-vdW-DF2, 0.49 (43%) in r²SCAN+rVV10, 0.33 (29%) in optB88-vdW and 0.29 (25%) in RPBE. In rev-vdW-DF2, all of them were too strong. RPBE's error is mostly that of NH₃ and two alkanes, which it binds too weakly or not at all. In rev-vdW-DF2, 7 differences between them of over 0.2 eV (0.61 on average) were 25% off, and 100% had the right sign. So rev-vdW-DF2 missed our pass mark (0.2 eV and 25%, with differences under 50% off and 85% right in sign). Trends between faces are barely tested. No measured case had a halogen, a precursor or a large ligand, or was on Mo or a compound. In all 26 whole reactions that were checked against tabulated enthalpies (of metal halides, carbonyls and RuO₄), all four methods put the way from the gaseous precursor to the film too far uphill, by a mean 1.6 to 1.9 eV a molecule (47% to 57% of the mean size). Their spread doesn't show this error, and how it's shared among the steps is unknown."], "members": [{"member": "Rh(100)", "note": "Rh(cyclo[C(CH2)CHCHCHCH])(chd)* has a ring that lies on the slab, and holds its Rh by only one carbon, so it's well on the way to splitting.", "rev-vdW-DF2": -0.13, "r²SCAN+rVV10": -0.15, "optB88-vdW": -0.15, "RPBE": -0.26}, {"member": "Rh(111)", "note": "Rh(cyclo[C(CH2)CHCHCHCH])(chd)* has a ring that lies on the slab, and holds its Rh by only one carbon, so it's well on the way to splitting.", "rev-vdW-DF2": -0.29, "r²SCAN+rVV10": -0.23, "optB88-vdW": -0.29, "RPBE": -0.85}, {"member": "Rh(211)", "note": "Rh(cyclo[C(CH2)CHCHCHCH])(chd)* has a ring that lies on the slab, and holds its Rh by only one carbon, so it's well on the way to splitting.", "rev-vdW-DF2": -0.69, "r²SCAN+rVV10": -0.71, "optB88-vdW": -0.76, "RPBE": -0.81}], "agreement": {"margin": 0.05, "all methods but RPBE": {"on_each_member's_sign": {"agree": 3, "disagree": 0}, "on_each_pair's_order": {"agree": 3, "disagree": 0}}, "all methods": {"on_each_member's_sign": {"agree": 3, "disagree": 0}, "on_each_pair's_order": {"agree": 2, "disagree": 0, "too_close_to_tell": 1}}, "r²SCAN+rVV10 against rev-vdW-DF2": {"on_each_member's_sign": {"agree": 3, "disagree": 0}, "on_each_pair's_order": {"agree": 3, "disagree": 0}, "mean_difference": 0.00667, "mean_absolute_difference_as_percent_of_the_mean_size": 9.0, "mean_absolute_difference_in_changes_between_members_as_percent_of_their_mean_size": 14.3}, "optB88-vdW against rev-vdW-DF2": {"on_each_member's_sign": {"agree": 3, "disagree": 0}, "on_each_pair's_order": {"agree": 3, "disagree": 0}, "mean_difference": -0.03, "mean_absolute_difference_as_percent_of_the_mean_size": 8.1, "mean_absolute_difference_in_changes_between_members_as_percent_of_their_mean_size": 12.5}, "RPBE against rev-vdW-DF2": {"on_each_member's_sign": {"agree": 3, "disagree": 0}, "on_each_pair's_order": {"agree": 2, "disagree": 0, "too_close_to_tell": 1}, "mean_difference": -0.27, "mean_absolute_difference_as_percent_of_the_mean_size": 73.0, "mean_absolute_difference_in_changes_between_members_as_percent_of_their_mean_size": 78.6}}}, {"quantity": "the barrier, as the rise from the reactants to the highest of them, the top and the products, in eV", "methods_and_checks": ["Plane-wave PAW DFT. rev-vdW-DF2 made the structures and vibrations, from starts that learned potentials proposed, and r²SCAN+rVV10, optB88-vdW and RPBE are single points on those structures. optB88-vdW is close kin to rev-vdW-DF2, so their agreement shows little, and RPBE has no dispersion, so it binds large fragments too weakly. A star marks what is adsorbed. Each fragment is alone in its cell on a clean face, where a film that grows is crowded and rough. Energies are electronic, with no zero-point energy unless they say so. Against 15 barriers of small molecules on Ru, Rh, Ir and NiAl, derived from measurements (three are those of functionals that match molecular beams, one of them RPBE), the mean absolute error was 0.41 eV (46% of the mean size) in rev-vdW-DF2, 0.50 (55%) in r²SCAN+rVV10, 0.35 (39%) in optB88-vdW and 0.16 (18%) in RPBE. On average rev-vdW-DF2 put the 7 from the gas 0.56 eV (77%) too low, the 5 splittings on the surface 0.29 eV (31%) too low and the 3 recombinations 0.28 eV (22%) too high. In rev-vdW-DF2, 29 differences between them of over 0.2 eV (0.87 on average) were 58% off, and 86% had the right sign. So rev-vdW-DF2 missed our pass mark (0.2 eV and 25%, with differences under 50% off and 85% right in sign). RPBE met it. Trends between faces are barely tested. No measured case had a halogen, a precursor or a large ligand, or was on Mo or a silicide. In all 26 whole reactions that were checked against tabulated enthalpies (of metal halides, carbonyls and RuO₄), all four methods put the way from the gaseous precursor to the film too far uphill, by a mean 1.6 to 1.9 eV a molecule (47% to 57% of the mean size). Their spread doesn't show this error, and how it's shared among the steps is unknown."], "members": [{"member": "Rh(100)", "note": "Rh(cyclo[C(CH2)CHCHCHCH])(chd)* has a ring that lies on the slab, and holds its Rh by only one carbon, so it's well on the way to splitting.", "rev-vdW-DF2": 0.19, "r²SCAN+rVV10": 0.13, "optB88-vdW": 0.21, "RPBE": 0.21}, {"member": "Rh(111)", "note": "On the lowest proposed path DFT found no saddle, and its start relaxed straight to the products. Rh(cyclo[C(CH2)CHCHCHCH])(chd)* has a ring that lies on the slab, and holds its Rh by only one carbon, so it's well on the way to splitting.", "rev-vdW-DF2": 0.21, "r²SCAN+rVV10": 0.2, "optB88-vdW": 0.21, "RPBE": 0.18}, {"member": "Rh(211)", "note": "On the lowest proposed path DFT found no saddle, and its start relaxed straight to the products. Rh(cyclo[C(CH2)CHCHCHCH])(chd)* has a ring that lies on the slab, and holds its Rh by only one carbon, so it's well on the way to splitting.", "r²SCAN+rVV10": 0.17, "optB88-vdW": 0.08, "RPBE": 0.0}]}]}